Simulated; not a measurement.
{"formula": "La5GeSi2", "space_group": "I4/mcm", "property": "relaxed structure and formation energy", "method": {"name": "r²SCAN", "program": "dft", "known_error": "On alloys and other crystals with few anions or none in our tests, it missed measured formation enthalpies by 0.05 eV per atom and volumes by 1.5% on average. Its competing phases and elements may have used any of our builds. Put on one zero, their energies agreed within 0.13 meV per atom in nine of ten, but about one magnetic run in fifty ended in another state."}, "notes": ["A learned potential took the relaxation's first steps, and DFT finished it. No distortion of lower symmetry was looked for, except any that an order of spins or orbitals brings, so the crystal may be unstable against one.", "The hull is built from a list of measured and predicted phases of these elements, in the same method. Most of those were relaxed by a learned potential and then loosely by DFT, which in a few left the potential's cell as it was.", "The states at the Fermi level are averaged over about 0.1 eV.", "A label such as La1 counts that element's sites, in the structure's order.", "The formation energy is relative to double hcp La, diamond Ge and diamond Si.", "Our list of phases has no other structure of this formula, so none was compared.", "r²SCAN can give a metal moments that are too large, or that the real one lacks, and can choose the wrong order."], "structure": {"cell": {"a": 8.045, "c": 14.108}, "sites": [["La", "4c", 0, 0, 0], ["La", "16l", 0.1784, 0.6784, 0.1463], ["Ge", "4a", 0, 0, 0.25], ["Si", "8h", 0.3885, 0.8885, 0]], "relaxed_in": "r²SCAN", "before_relaxation": {"source": "a calculated one from the Alexandria database", "space_group": "I4/mcm", "cell": {"a": 8.033, "c": 13.974}, "sites": [["La", "4c", 0, 0, 0], ["La", "16l", 0.178, 0.678, 0.1463], ["Ge", "4a", 0, 0, 0.25], ["Si", "8h", 0.3864, 0.8864, 0]]}}, "values": {"formation_energy_eV_per_atom": -0.734, "energy_above_hull_meV_per_atom": 3, "cohesive_energy_eV_per_atom": 4.84, "band_gap_eV": 0.0, "states_at_fermi_level_per_eV_per_atom": 0.64, "unenhanced_sommerfeld_coefficient_mJ_per_K2_per_mol_of_atoms": 1.51, "density_g_per_cm3": 5.99, "volume_Å3_per_atom": 28.53, "magnetic_order": "ferromagnetic", "kind_of_order_is_decided_in_this_method": true, "net_moment_μB_per_formula_unit": 0.96, "dimensions_of_bonding": 3, "is_polar": false, "nearest_neighbours_Å": {"Si–Si": 2.54, "La–Si": 3.16, "La–Ge": 3.3}, "neighbours": {"La1": "4 Si at 3.25 Å, 2 Ge at 3.53 Å and 8 La at 3.61 Å", "La2": "3 Si at 3.16 Å, 2 Ge at 3.30 Å and 11 La (3 at 3.35 to 3.61 and 8 at 4.06 to 4.18 Å)", "Ge": "10 La (8 at 3.30 and 2 at 3.53 Å)", "Si": "1 Si at 2.54 Å and 8 La (6 at 3.16 and 2 at 3.25 Å)"}, "lowest_mixture_of_other_formulas": [{"formula": "La5Si3", "space_group": "I4/mcm", "share_of_atoms": 0.667, "formation_energy_eV_per_atom": -0.676, "structure_is_from": "the Materials Project"}, {"formula": "La4Ge3", "space_group": "I-43d", "share_of_atoms": 0.194, "formation_energy_eV_per_atom": -0.974, "structure_is_by_analogy": true}, {"formula": "La7Ge3", "space_group": "P6_3mc", "share_of_atoms": 0.139, "formation_energy_eV_per_atom": -0.696, "structure_is_from": "Alexandria"}], "energy_above_that_mixture_meV_per_atom": 3}, "notes_on_the_results": {"notes": ["The relaxed crystal is itself among the listed phases, one built by analogy with a form of Pr₅GeSi₂."]}, "run_times": {"relaxation_and_ground_state": ["The learned potential PET-MAD, first guess at the structure, which DFT may not use (16 atoms): 14 s on 4 vCPUs (AMD EPYC).", "r²SCAN single point, 2 runs (16 atoms): 19 s (5×5×5 k-mesh, light settings) and 31 s (3×3×3 k-mesh, spin-polarised) on 4 vCPUs (AMD EPYC).", "r²SCAN single point, 11 runs (spin-polarised): from 18 s (16 atoms, 5×5×5 k-mesh, light settings) to 2.1 min (64 atoms, 50 k-points) on 16 vCPUs (AMD EPYC), summing to 9.2 min.", "r²SCAN relaxation, 2 runs (spin-polarised): 50 s (16 atoms, 5×5×5 k-mesh, 6 steps) and 67 s (32 atoms, 75 k-points, 4 steps) on 16 vCPUs.", "r²SCAN single point (16 atoms, 5×5×5 k-mesh, spin-polarised, light settings): 44 s on 16 vCPUs (AMD EPYC).", "r²SCAN single point with band energies (16 atoms, 200 k-points, bands at 61 k-points, spin-polarised): 55 s on 16 vCPUs (AMD EPYC).", "Together these used 3.5 vCPU-hours."]}}